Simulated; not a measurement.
{"formula": "Sr2Ag3", "space_group": "Immm", "property": "relaxed structure and formation energy", "method": {"name": "r²SCAN", "program": "dft", "known_error": "On alloys and other crystals with few anions or none in our tests, it missed measured formation enthalpies by 0.05 eV per atom and volumes by 1.5% on average. Its competing phases and elements may have used any of our builds. Put on one zero, their energies agreed within 0.13 meV per atom in nine of ten, but about one magnetic run in fifty ended in another state."}, "notes": ["DFT took every step of the relaxation. No distortion of lower symmetry was looked for, except any that an order of spins or orbitals brings, so the crystal may be unstable against one.", "The hull is built from a list of measured and predicted phases of these elements, in the same method. Most of those were relaxed by a learned potential and then loosely by DFT, which in a few left the potential's cell as it was.", "In our tests the cohesive energies of 22 transition metals missed by 0.4 eV per atom on average, and a compound carries its elements' errors in proportion.", "The states at the Fermi level are averaged over about 0.1 eV.", "A label such as Ag1 counts that element's sites, in the structure's order.", "The formation energy is relative to fcc Sr (ferromagnetic in r²SCAN, unlike the real metal; the moments lower that metal by about 8 meV per Sr atom) and fcc Ag."], "caution": "Some of these results are doubtful; see the notes after them.", "values": {"formation_energy_eV_per_atom": -0.256, "energy_above_hull_meV_per_atom": 32, "cohesive_energy_eV_per_atom": 2.7, "band_gap_eV": 0.0, "states_at_fermi_level_per_eV_per_atom": 0.39, "unenhanced_sommerfeld_coefficient_mJ_per_K2_per_mol_of_atoms": 0.93, "density_g_per_cm3": 6.03, "volume_Å3_per_atom": 27.47, "magnetic_order": "none", "dimensions_of_bonding": 3, "is_polar": false, "nearest_neighbours_Å": {"Ag–Ag": 2.88, "Sr–Ag": 3.27}, "neighbours": {"Sr": "10 Ag at 3.27 to 3.73 Å and 5 Sr (1 at 3.86 and 4 at 4.02 Å)", "Ag1": "4 Ag at 2.88 Å and 8 Sr (4 at 3.59 and 4 at 3.73 Å) [distorted icosahedron]", "Ag2": "3 Ag (2 at 2.88 and 1 at 2.90 Å) and 6 Sr (2 at 3.27 and 4 at 3.33 Å)"}, "lowest_mixture_of_other_formulas": [{"formula": "SrAg2", "space_group": "Imma", "share_of_atoms": 0.6, "formation_energy_eV_per_atom": -0.287, "structure_is_from": "the Materials Project"}, {"formula": "SrAg", "space_group": "Pnma", "share_of_atoms": 0.4, "formation_energy_eV_per_atom": -0.289, "structure_is_from": "the Materials Project"}], "energy_above_that_mixture_meV_per_atom": 32}, "structure": {"cell": {"a": 4.587, "b": 6.38, "c": 9.385}, "sites": [["Sr", "4i", 0, 0, 0.2946], ["Ag", "2b", 0, 0.5, 0.5], ["Ag", "4g", 0, 0.2727, 0]], "relaxed_in": "r²SCAN", "before_relaxation": {"source": "a calculated one from the Open Quantum Materials Database", "space_group": "Immm", "cell": {"a": 4.502, "b": 6.686, "c": 9.027}, "sites": [["Sr", "4i", 0, 0, 0.2869], ["Ag", "2b", 0, 0.5, 0.5], ["Ag", "4g", 0, 0.2856, 0]]}}, "notes_on_the_results": {"notes": ["Started from a learned potential's guess instead, DFT relaxes the crystal into another form, which isn't clearly lower.", "Another structure of this formula, one from Alexandria in space group Cmcm, lies 15 meV per atom below the crystal. That structure has a formation energy of −0.271 eV per atom and 28.9 Å³ per atom, and is listed with 10 atoms in its primitive cell. On its own mesh of k-points, that structure's gap is zero in r²SCAN.", "No lower state came from starting with parallel spins."]}, "run_times": {"relaxation_and_ground_state": ["The learned potential PET-MAD, first guess at the structure, which DFT may not use (5 atoms): 13 s on 4 vCPUs (AMD EPYC).", "r²SCAN single point, 15 runs: from 7 s (5 atoms, 240 k-points, light settings) to 58 s (10 atoms, 120 k-points, spin-polarised, light settings) on 4 vCPUs, summing to 4.5 min.", "r²SCAN single point, 2 runs (10 atoms, 128 k-points, spin-polarised, light settings): 5 to 13 s each on 16 vCPUs.", "r²SCAN relaxation, 3 runs (5 atoms): from 12 s (96 k-points, 5 steps) to 25 s (300 k-points, 7 steps) on 4 vCPUs (Intel Xeon), summing to 59 s.", "r²SCAN relaxation (5 atoms, 768 k-points, 5 steps): 11 s on 16 vCPUs (AMD EPYC).", "r²SCAN single point with band energies (5 atoms, 360 k-points, bands at 268 k-points): 30 s on 4 vCPUs (Intel Xeon).", "Together these used 33 vCPU-minutes."]}}